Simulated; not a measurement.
{"formula": "YMgSn2", "space_group": "I-42m", "property": "relaxed structure and formation energy", "method": {"name": "r²SCAN", "program": "dft", "known_error": "On alloys and other crystals with few anions or none in our tests, it missed measured formation enthalpies by 0.05 eV per atom and volumes by 1.5% on average. Its competing phases and elements may have used any of our builds. Put on one zero, their energies agreed within 0.13 meV per atom in nine of ten, but about one magnetic run in fifty ended in another state."}, "notes": ["A learned potential took the relaxation's first steps, and DFT finished it. No distortion of lower symmetry was looked for, except any that an order of spins or orbitals brings, so the crystal may be unstable against one.", "The values with spin–orbit coupling rest on a further run, with no atom moved. All the others leave it out.", "The hull is built from a list of measured and predicted phases of these elements, in the same method. Most of those were relaxed by a learned potential and then loosely by DFT, which in a few left the potential's cell as it was.", "In our tests the cohesive energies of 22 transition metals missed by 0.4 eV per atom on average, and a compound carries its elements' errors in proportion.", "The states at the Fermi level are averaged over about 0.1 eV.", "A label such as Y1 counts that element's sites, in the structure's order.", "The formation energy is relative to hcp Y (ferromagnetic in r²SCAN, unlike the real metal; the moments lower that metal by about 40 meV per Y atom), hcp Mg and grey Sn.", "r²SCAN puts grey tin, the reference for Sn, about 0.1 eV per atom too far below white tin, the metal (against the real difference in Mehl et al., arXiv:2010.07168). So a metal's formation energy can be about 0.1 eV too high for each Sn atom, as our fit to measured intermetallics also finds, with a wide scatter. That changes its energy above the hull only where elemental Sn is a competing phase."], "caution": "Some of these results are doubtful; see the notes after them.", "values": {"formation_energy_eV_per_atom": -0.561, "energy_above_hull_meV_per_atom": 0, "cohesive_energy_eV_per_atom": 3.65, "band_gap_eV": 0.0, "states_at_fermi_level_per_eV_per_atom": 0.19, "unenhanced_sommerfeld_coefficient_mJ_per_K2_per_mol_of_atoms": 0.45, "density_g_per_cm3": 5.82, "volume_Å3_per_atom": 25.0, "magnetic_order": "none", "formation_energy_with_spin_orbit_eV_per_atom": -0.562, "band_gap_with_spin_orbit_eV": 0.0, "states_at_fermi_level_with_spin_orbit_per_eV_per_atom": 0.19, "dimensions_of_bonding": 3, "is_polar": false, "nearest_neighbours_Å": {"Sn–Sn": 2.95, "Mg–Sn": 3.02, "Y–Sn": 3.13}, "neighbours": {"Y1": "8 Sn (4 at 3.15 and 4 at 3.33 Å) and 4 Mg at 3.50 Å", "Y2": "8 Sn (2 at 3.13, 4 at 3.22 and 2 at 3.54 Å) and 2 Mg at 3.41 Å", "Mg": "6 Sn (4 at 3.02 and 2 at 3.22 Å) and 3 Y (1 at 3.41 and 2 at 3.50 Å)", "Sn1": "3 Sn (1 at 2.95 and 2 at 3.16 Å), 2 Mg at 3.02 Å and 4 Y (2 at 3.22 and 2 at 3.33 Å)", "Sn2": "4 Mg (2 at 3.02 and 2 at 3.22 Å), 4 Y (1 at 3.13, 2 at 3.15 and 1 at 3.54 Å) and 2 Sn at 3.16 Å"}, "shortest_distances_of_other_pairs_Å": {"Mg–Mg": 3.72, "Y–Y": 3.74}, "lowest_mixture_of_other_formulas": [{"formula": "YSn2", "space_group": "Cmcm", "share_of_atoms": 0.5, "formation_energy_eV_per_atom": -0.639, "structure_is_from": "the Materials Project"}, {"formula": "Mg2Sn", "space_group": "Fm-3m", "share_of_atoms": 0.25, "formation_energy_eV_per_atom": -0.26, "structure_is_from": "the Materials Project"}, {"formula": "YMgSn", "space_group": "I4/mmm", "share_of_atoms": 0.25, "formation_energy_eV_per_atom": -0.678, "structure_is_by_analogy": true}], "energy_above_that_mixture_meV_per_atom": -7}, "structure": {"cell": {"a": 8.18, "c": 11.952}, "sites": [["Y", "4d", 0, 0.5, 0.25], ["Y", "4e", 0, 0, 0.1565], ["Mg", "8i", 0.1653, 0.1653, 0.3931], ["Sn", "8f", 0.3198, 0, 0], ["Sn", "8i", 0.1942, 0.1942, 0.661]], "relaxed_in": "r²SCAN", "before_relaxation": {"source": "a calculated one from the Open Quantum Materials Database", "space_group": "I-42m", "cell": {"a": 8.197, "c": 11.963}, "sites": [["Y", "4d", 0, 0.5, 0.25], ["Y", "4e", 0, 0, 0.1559], ["Mg", "8i", 0.1602, 0.1602, 0.3943], ["Sn", "8f", 0.3194, 0, 0], ["Sn", "8i", 0.1954, 0.1954, 0.6625]]}}, "notes_on_the_results": {"notes": ["Learned potentials relaxed some other structures of this formula and put them higher, and DFT didn't calculate them, so one may still be lower. The nearest is in space group P4/nmm, and is estimated to lie about 20 meV per atom higher.", "The relaxed crystal is itself among the listed phases, one from OQMD.", "No moments survive from a start with parallel spins.", "Its electrons could fill whole bands, but these overlap the next by at least 0.78 eV."]}, "run_times": {"relaxation_and_ground_state": ["The learned potential PET-MAD, first guess at the structure, which DFT may not use (16 atoms): 12 s on 4 vCPUs (AMD EPYC).", "r²SCAN single point, 4 runs (16 atoms): from 18 s (3×3×3 k-mesh, spin-polarised) to 25 s (6×6×6 k-mesh) on 4 vCPUs, summing to 90 s.", "r²SCAN relaxation (16 atoms, 5×5×5 k-mesh, 5 steps): 30 s on 4 vCPUs (Intel Xeon 6975P-C).", "r²SCAN single point with band energies, 4 runs (16 atoms, 5×5×5 k-mesh): from 50 s (bands at 34 k-points) to 1.8 min (bands at 59 k-points) on 4 vCPUs, summing to 5.5 min.", "r²SCAN single point with density of states (16 atoms, 75 k-points, 600-point k-mesh for the density of states): 31 s on 4 vCPUs (AMD EPYC 9R45).", "r²SCAN+SOC single point with density of states (16 atoms, 75 k-points, 600-point k-mesh for the density of states): 59 s on 16 vCPUs (AMD EPYC).", "Together these used 49 vCPU-minutes."]}}